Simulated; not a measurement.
{"formula": "MgZn7O8", "space_group": "P3m1", "property": "dielectric response", "method": {"name": "r²SCAN perturbation theory, at 0 K", "program": "dft", "known_error": "In our tests against measurements, in r²SCAN, electronic permittivities of main-group and closed-shell compounds were typically 4% too high (65 crystals), and static ones under 20 were 4% off (85, mostly measured at room temperature)."}, "notes": ["The indices and the reflectance, at normal incidence, hold well below the gap and above the vibrations, and the polarisability is by Clausius and Mossotti's relation. A single permittivity is a mean over directions, and the single index and the reflectance follow from the mean electronic permittivity. The principal indices are listed lowest first, and the birefringence is their spread.", "Tensors have x along a and y in the plane of a and b, and a Born tensor is that of the atom at its site's listed position, with a row for each direction of the field. An element's sites are numbered in the structure's order.", "The listed frequencies are harmonic, at Γ and transverse, with each degenerate set given once. Stability away from Γ wasn't calculated.", "The static permittivity is for a cell that keeps its shape, so it leaves out any part from a piezoelectric strain.", "The remaining notes are on the crystal's structure and ground state.", "The gap of an oxide of Zn, Cd, In or tetravalent Sn in r²SCAN is often half the real one."], "values": {"static_permittivity": 8.49, "electronic_permittivity": 4.06, "ionic_permittivity": 4.43, "refractive_index": 2.01, "principal_refractive_indices": [2.01, 2.01, 2.023], "birefringence": 0.013, "reflectance_below_the_gap": 0.113, "electronic_polarisability_Å3_per_formula_unit": 22.8, "static_permittivity_tensor": [[8.2, 0, 0], [0, 8.2, 0], [0, 0, 9.07]], "electronic_permittivity_tensor": [[4.04, 0, 0], [0, 4.04, 0], [0, 0, 4.09]], "born_charges_e": [{"site": "Mg", "mean": 1.92, "tensor": [[1.9, 0, 0], [0, 1.9, 0], [0, 0, 1.95]]}, {"site": "Zn1", "mean": 2.11, "tensor": [[2.1, 0, 0], [0, 2.1, 0], [0, 0, 2.12]]}, {"site": "Zn2", "mean": 2.07, "tensor": [[2.08, -0.08, -0.02], [-0.08, 1.98, 0.01], [-0.01, 0.01, 2.15]]}, {"site": "Zn3", "mean": 2.07, "tensor": [[2.09, -0.01, -0.07], [-0.01, 2.07, 0.04], [0.09, -0.05, 2.06]]}, {"site": "O1", "mean": -2.06, "tensor": [[-2.18, 0, 0], [0, -2.18, 0], [0, 0, -1.83]]}, {"site": "O2", "mean": -2.11, "tensor": [[-2.11, 0, 0], [0, -2.11, 0], [0, 0, -2.12]]}, {"site": "O3", "mean": -2.1, "tensor": [[-2.09, 0.02, 0], [0.02, -2.07, 0], [0.01, -0.01, -2.13]]}, {"site": "O4", "mean": -2.0, "tensor": [[-1.86, -0.15, 0.08], [-0.15, -2.02, -0.05], [0.06, -0.04, -2.12]]}], "infrared_active_frequencies_cm-1": [90, 100, 127, 136, 147, 174, 202, 234, 243, 255, 309, 314, 386, 405, 428, 432, 459, 459, 487, 498, 519, 537, 542, 548, 549, 557], "permittivity_that_each_adds": [0.0, 0.0, 0.0, 0.0, 0.01, 0.01, 0.03, 0.0, 0.0, 0.0, 0.15, 0.12, 1.36, 2.34, 0.01, 0.0, 0.1, 0.08, 0.01, 0.02, 0.12, 0.0, 0.0, 0.04, 0.01, 0.01], "other_optical_frequencies_cm-1": [89, 136, 433, 476], "highest_polar_longitudinal_frequency_cm-1": 604}, "structure": {"cell": {"a": 6.479, "c": 5.198}, "sites": [["Mg", "1a", 0, 0, 0], ["Zn", "1b", "1/3", "2/3", 0.4987], ["Zn", "3d", 0.5007, 0.4993, 0.9979], ["Zn", "3d", 0.8332, 0.1668, 0.5005], ["O", "1a", 0, 0, 0.3794], ["O", "1b", "1/3", "2/3", 0.8801], ["O", "3d", 0.5001, 0.4999, 0.3797], ["O", "3d", 0.8342, 0.1658, 0.881]], "relaxed_in": "r²SCAN", "starting_structure": "a calculated one from the Materials Project"}, "ground_state": {"method": "r²SCAN", "program": "dft", "energy_above_hull_meV_per_atom": 12, "magnetic_order": "none"}, "notes_on_the_results": {"notes": ["Of the 4.43 that the ions add to the mean permittivity, 2.34 comes from the vibration at 405 cm⁻¹ (kinetic energy 81% O and 17% Zn) and 1.36 from that at 386 cm⁻¹ (78% O and 15% Zn). The lowest vibration that adds 0.1 or more is at 309 cm⁻¹ (43% Zn, 38% Mg and 19% O), and adds 0.15. The polar vibrations' mean frequency, weighted by what each adds and taken over inverse squares, is 396 cm⁻¹. That leaves out those under 309 cm⁻¹, which together add only 0.05.", "The lowest optical vibration's kinetic energy is 85% Zn and 15% O, and the highest one's 90% O."]}, "run_times": {"this_property": ["r²SCAN DFPT Γ-point phonons, permittivity and Born charges with their ground state (16 atoms, 150 k-points, 10×10×10 k-mesh for the field's response in a reduced basis): 14 min on 16 vCPUs (Intel Xeon)."]}}